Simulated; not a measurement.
{"material": "amorphous SiO₂/largely crystalline HfO₂ with an oxide layer of 50% Mo and 50% Pr", "family": "dipole layers between amorphous silica and largely crystalline hafnia", "design": {"dopant": "Pr", "codopant": "Mo", "share": 50}, "added_cations_1e14_per_cm2": {"Mo": 3.63, "Pr": 3.63}, "method": "Learned potentials made this structure. NEP89 quenched the two films, and PET-MAD relaxed them, and then, with every mass set to 25 u, melted the middle of the stack at 5000 K, held it at 3200 K for 4.5 ps, cooled it to 1400 K in 9 ps and then to 100 K, and relaxed it. r²SCAN in our DFT code at 500 eV (PAW, Γ point, dipole correction) then relaxed it for up to 12 steps, towards 0.12 eV/Å. Atoms tagged 0 stayed where the potentials put them, and those tagged 2 moved as one body. The undoped stacks' and crystalline oxides' values were calculated beforehand in our DFT code, with the same PAW files. A threshold shift is the vacuum step of a blank, which is the same stack with a layer of HfO₂, less this stack's. The learned potential is poor for open 4f shells, so it melted La in place of Pr, and only the DFT relaxation tells the two apart. There Pr is trivalent, with its 4f electrons held in the core, so their levels are left out of the gap.", "check_against_measurements": "This method missed its check: for six elements, differences between mean shifts were 0.32 V off, where 0.25 was allowed and predicting no change gives 0.44. That supports a large change's direction, and not its size. The other quantities are unchecked. No measured shift was compared for Mo. No measured shift was compared for Pr.", "limits": "There is no silicon channel, gate metal or fixed charge, and the layer was put at the interface by hand. The potentials have no explicit long-range electrostatics. PET-MAD's energies favour large dipoles more than r²SCAN's do, so it probably exaggerates differences between layers. The slab's free faces can set its gap. The melt's height is fixed by an assumed volume for each oxide, which the added thickness mostly repeats.", "note": "This is one small glass. Its step scatters from glass to glass by 0.6 to 1.2 V, depending on the layer, so only the mean of many is a prediction. A state's shares are as our DFT code divides it among the atoms, and another division would give other shares.", "caution": "Some of these results are doubtful; see the notes after them.", "zero_of_the_shifts": "The blank only adds HfO₂ to HfO₂, which should shift nothing, yet its vacuum step lies 0.26 ± 0.05 V from that of the stack with no layer, for an unknown cause. So the zero of these shifts is unsure by about that much, and those from the blank were mostly more negative than the measured ones.", "threshold_shift_of_all_cells_V": {"mean": -0.447, "standard_error": 0.077, "cells": 127, "mean_from_the_stack_with_no_layer": -0.185}, "r2SCAN": {"vacuum_step_hafnia_less_silica_eV": 0.737, "slab_gap_eV": 1.593, "highest_filled_state_shares": {"Si": 0.0, "O": 0.95, "Hf": 0.05, "Pr": 0.0, "Mo": 0.0}, "lowest_empty_state_shares": {"Si": 0.0, "O": 0.38, "Hf": 0.02, "Pr": 0.02, "Mo": 0.59}, "threshold_shift_V": -2.532, "largest_force_left_eV_per_angstrom": 0.062, "dopants": {"Mo": {"effective_coordination_number": 4.2, "oxygen_bond_angstrom": 1.808, "share_of_its_oxygens_on_Si": 0.06, "share_of_its_oxygens_on_Hf": 0.39}, "Pr": {"effective_coordination_number": 5.27, "oxygen_bond_angstrom": 2.396, "share_of_its_oxygens_on_Si": 0.05, "share_of_its_oxygens_on_Hf": 0.5}}, "Si_O_Si_bridges": 47, "oxygens_on_one_Si": 2, "O_O_bonds": 0}, "structure_from_the_learned_potentials": {"cell_angstrom": [10.5, 10.5, 30.0], "elements": "Si O O Si O O Si O O O O O O O O O O O Si Si O Si O O O O Si Si O O Si O O Si Si O Si O Si Si O O O O Si Si O O O O O O O Si Si O O O Si Si Si O O Si O O O Si O O O Si O O O O Hf O O O O Hf O O O O Hf O O O O O O Hf O Hf O O Hf O O O O Hf Hf Hf Hf Hf O Hf Hf Hf Hf O Hf Hf Hf O Hf O O O O Hf O Hf O O O O O O O O O O Hf O O Hf O Hf O O O O O Pr O O Mo O O O O O O Pr O O Mo O O Pr O O Pr Mo O Mo", "tags": "00100110100011011001000010011011101100100111100001101101110010010111010111121121111211222212122221221222112121112122112211122111221212221122211211111111111111111111111111", "positions_angstrom": [[9.808, 4.388, 5.951], [6.827, 3.411, 7.745], [9.871, 6.097, 11.65], [0.954, 9.727, 6.399], [6.502, 7.398, 5.403], [4.937, 6.739, 9.794], [3.0, 4.49, 9.12], [2.878, 5.903, 8.307], [8.737, 7.444, 9.735], [0.759, 0.532, 5.413], [5.803, 4.938, 5.955], [9.678, 7.114, 7.407], [5.562, 5.679, 12.073], [4.421, 0.933, 11.514], [9.866, 4.404, 7.566], [3.03, 8.334, 9.183], [9.736, 1.403, 11.773], [4.779, 7.23, 7.24], [6.358, 0.833, 6.387], [8.734, 0.28, 11.148], [8.28, 4.0, 5.557], [10.03, 7.358, 5.843], [0.396, 3.266, 5.458], [7.738, 0.859, 7.285], [6.422, 4.412, 10.051], [0.888, 8.255, 5.717], [6.811, 3.658, 6.149], [10.209, 6.982, 10.296], [2.504, 9.835, 11.259], [4.859, 0.7, 7.103], [0.12, 4.414, 8.952], [9.984, 6.906, 14.214], [5.917, 2.932, 12.14], [3.263, 0.778, 7.537], [5.825, 3.359, 8.973], [3.372, 4.805, 10.699], [3.914, 7.117, 8.583], [10.159, 9.804, 7.421], [5.874, 1.563, 11.241], [6.037, 6.415, 6.598], [4.265, 3.652, 8.564], [0.158, 3.719, 12.426], [5.918, 1.909, 9.658], [1.584, 3.71, 8.997], [4.286, 6.096, 11.139], [0.844, 1.93, 6.264], [7.196, 6.24, 7.757], [6.655, 10.052, 5.406], [10.175, 5.834, 5.277], [1.859, 1.854, 11.372], [0.459, 5.945, 9.35], [2.39, 1.992, 6.826], [0.788, 8.088, 10.689], [2.969, 0.812, 10.788], [7.415, 8.677, 5.8], [8.943, 9.347, 11.828], [9.557, 3.912, 10.087], [3.126, 0.919, 9.169], [9.21, 0.554, 7.932], [8.287, 7.394, 8.175], [0.58, 2.07, 12.389], [6.299, 2.237, 5.542], [8.869, 8.301, 5.156], [2.387, 8.365, 10.68], [10.222, 1.77, 7.463], [7.982, 4.546, 12.213], [5.89, 8.036, 13.755], [6.455, 4.368, 11.665], [7.6, 8.695, 7.442], [8.982, 0.354, 9.527], [2.43, 9.941, 7.067], [9.487, 4.473, 11.604], [1.094, 0.523, 16.267], [8.107, 0.046, 18.728], [4.286, 5.603, 19.011], [6.245, 8.991, 24.833], [6.121, 4.062, 19.466], [4.559, 0.087, 18.734], [2.746, 8.994, 24.835], [2.04, 2.821, 20.166], [7.704, 8.24, 19.907], [10.102, 7.294, 16.172], [2.459, 7.765, 20.572], [4.491, 6.588, 22.831], [9.364, 5.77, 16.911], [7.682, 0.751, 16.047], [4.49, 2.59, 24.407], [9.743, 6.552, 24.792], [0.993, 9.313, 23.022], [2.743, 3.739, 24.844], [6.172, 5.727, 21.066], [6.241, 1.297, 24.778], [9.727, 2.421, 20.104], [2.744, 10.428, 23.302], [0.985, 1.342, 22.822], [6.245, 10.428, 23.305], [4.489, 1.338, 22.821], [10.09, 7.542, 20.076], [9.744, 10.432, 23.308], [9.745, 8.996, 24.84], [9.789, 5.3, 21.181], [4.494, 9.311, 23.016], [7.994, 1.341, 22.826], [4.495, 7.844, 24.412], [0.924, 1.344, 20.731], [9.679, 9.38, 19.533], [0.991, 2.59, 24.412], [2.778, 3.86, 18.736], [6.238, 3.739, 24.835], [1.059, 6.284, 20.678], [8.155, 6.438, 20.625], [2.908, 6.724, 17.466], [7.996, 7.844, 24.412], [4.59, 3.017, 18.538], [6.241, 5.179, 23.311], [2.742, 5.18, 23.317], [4.27, 6.607, 20.768], [1.426, 3.014, 17.466], [0.994, 7.846, 24.417], [9.741, 1.3, 24.782], [2.774, 5.266, 21.223], [0.962, 10.34, 19.298], [1.572, 5.617, 18.769], [9.743, 5.182, 23.318], [7.996, 6.59, 22.83], [2.982, 9.543, 19.573], [6.553, 3.062, 21.059], [6.532, 0.17, 21.052], [7.994, 4.064, 23.025], [7.997, 9.313, 23.019], [2.6, 0.149, 21.209], [2.744, 6.551, 24.788], [6.456, 9.147, 17.313], [2.739, 1.297, 24.773], [0.992, 4.066, 23.03], [6.246, 6.549, 24.782], [6.229, 9.591, 19.472], [4.646, 10.057, 15.346], [4.489, 4.061, 23.02], [7.991, 2.593, 24.412], [9.741, 3.741, 24.844], [7.881, 1.693, 20.583], [9.606, 0.072, 21.17], [0.989, 6.593, 22.834], [8.384, 8.629, 15.368], [7.769, 5.232, 19.106], [3.776, 4.964, 13.801], [8.149, 7.748, 13.128], [3.001, 8.089, 14.043], [1.713, 3.91, 14.842], [8.022, 9.735, 16.775], [4.514, 7.262, 16.251], [7.172, 0.668, 11.535], [4.793, 8.387, 20.05], [7.322, 2.625, 18.658], [5.438, 3.39, 15.436], [3.412, 4.769, 16.732], [9.477, 3.78, 18.07], [3.138, 7.194, 11.596], [0.899, 1.593, 13.857], [1.01, 2.142, 15.768], [3.244, 2.11, 15.618], [9.668, 8.934, 17.467], [5.23, 1.414, 16.886], [1.518, 6.733, 16.02], [9.826, 2.617, 15.982], [1.561, 5.888, 13.742], [3.74, 3.869, 15.214], [2.558, 8.54, 17.912], [4.515, 8.389, 14.847]]}, "structure_after_r2SCAN": {"cell_angstrom": [10.5, 10.5, 30.0], "elements": "Si O O Si O O Si O O O O O O O O O O O Si Si O Si O O O O Si Si O O Si O O Si Si O Si O Si Si O O O O Si Si O O O O O O O Si Si O O O Si Si Si O O Si O O O Si O O O Si O O O O Hf O O O O Hf O O O O Hf O O O O O O Hf O Hf O O Hf O O O O Hf Hf Hf Hf Hf O Hf Hf Hf Hf O Hf Hf Hf O Hf O O O O Hf O Hf O O O O O O O O O O Hf O O Hf O Hf O O O O O Pr O O Mo O O O O O O Pr O O Mo O O Pr O O Pr Mo O Mo", "tags": "00100110100011011001000010011011101100100111100001101101110010010111010111121121111211222212122221221222112121112122112211122111221212221122211211111111111111111111111111", "positions_angstrom": [[9.808, 4.388, 5.951], [6.827, 3.411, 7.745], [9.898, 6.159, 11.694], [0.954, 9.727, 6.399], [6.502, 7.398, 5.403], [4.909, 6.74, 9.815], [2.995, 4.492, 9.125], [2.878, 5.903, 8.307], [8.726, 7.453, 9.728], [0.759, 0.532, 5.413], [5.803, 4.938, 5.955], [9.678, 7.114, 7.407], [5.516, 5.691, 12.095], [4.421, 0.984, 11.51], [9.866, 4.404, 7.566], [3.03, 8.341, 9.168], [9.754, 1.398, 11.775], [4.779, 7.23, 7.24], [6.358, 0.833, 6.387], [8.74, 0.29, 11.156], [8.28, 4.0, 5.557], [10.03, 7.358, 5.843], [0.396, 3.266, 5.458], [7.738, 0.859, 7.285], [6.412, 4.449, 10.053], [0.888, 8.255, 5.717], [6.811, 3.658, 6.149], [10.194, 7.032, 10.332], [2.535, 9.852, 11.25], [4.859, 0.7, 7.103], [0.106, 4.467, 8.968], [9.821, 6.952, 14.341], [5.931, 2.971, 12.142], [3.263, 0.778, 7.537], [5.83, 3.383, 8.985], [3.361, 4.802, 10.698], [3.914, 7.117, 8.583], [10.159, 9.804, 7.421], [5.883, 1.6, 11.251], [6.037, 6.415, 6.598], [4.265, 3.652, 8.564], [0.134, 3.749, 12.426], [5.932, 1.936, 9.664], [1.564, 3.741, 8.99], [4.24, 6.104, 11.166], [0.844, 1.93, 6.264], [7.196, 6.24, 7.757], [6.655, 10.052, 5.406], [10.175, 5.834, 5.277], [1.852, 1.871, 11.401], [0.445, 5.997, 9.366], [2.39, 1.992, 6.826], [0.774, 8.16, 10.65], [2.963, 0.844, 10.802], [7.415, 8.677, 5.8], [8.913, 9.341, 11.8], [9.532, 3.992, 10.098], [3.12, 0.934, 9.167], [9.21, 0.554, 7.932], [8.287, 7.394, 8.175], [0.567, 2.105, 12.431], [6.299, 2.237, 5.542], [8.869, 8.301, 5.156], [2.378, 8.389, 10.666], [10.222, 1.77, 7.463], [7.971, 4.621, 12.207], [5.8, 8.112, 13.887], [6.448, 4.416, 11.671], [7.6, 8.695, 7.442], [8.977, 0.369, 9.522], [2.43, 9.941, 7.067], [9.486, 4.542, 11.628], [0.932, 0.69, 16.343], [7.977, 0.151, 18.836], [4.11, 5.749, 19.109], [6.094, 9.086, 24.959], [5.979, 4.151, 19.582], [4.432, 0.166, 18.825], [2.596, 9.089, 24.961], [1.88, 2.908, 20.258], [7.559, 8.318, 19.998], [9.949, 7.414, 16.3], [2.32, 7.864, 20.698], [4.341, 6.684, 22.957], [9.238, 5.908, 17.071], [7.488, 0.931, 16.238], [4.339, 2.686, 24.533], [9.593, 6.647, 24.918], [0.843, 9.408, 23.148], [2.593, 3.834, 24.971], [6.02, 5.813, 21.173], [6.09, 1.393, 24.904], [9.573, 2.52, 20.187], [2.593, 10.523, 23.428], [0.835, 1.438, 22.948], [6.095, 10.524, 23.431], [4.339, 1.433, 22.948], [9.94, 7.653, 20.25], [9.594, 10.528, 23.434], [9.594, 9.091, 24.966], [9.646, 5.396, 21.307], [4.344, 9.406, 23.142], [7.843, 1.437, 22.952], [4.345, 7.94, 24.538], [0.769, 1.434, 20.858], [9.539, 9.472, 19.664], [0.84, 2.686, 24.538], [2.605, 3.974, 18.856], [6.088, 3.834, 24.961], [0.909, 6.386, 20.817], [8.012, 6.527, 20.754], [2.759, 6.839, 17.626], [7.846, 7.94, 24.538], [4.421, 3.151, 18.621], [6.091, 5.274, 23.437], [2.592, 5.275, 23.444], [4.124, 6.712, 20.904], [1.245, 3.175, 17.556], [0.844, 7.942, 24.543], [9.591, 1.395, 24.909], [2.629, 5.363, 21.332], [0.81, 10.436, 19.427], [1.415, 5.735, 18.886], [9.593, 5.277, 23.444], [7.846, 6.686, 22.956], [2.844, 9.642, 19.711], [6.414, 3.158, 21.168], [6.403, 0.256, 21.147], [7.844, 4.16, 23.151], [7.847, 9.409, 23.146], [2.448, 0.252, 21.324], [2.593, 6.647, 24.914], [6.349, 9.217, 17.401], [2.589, 1.392, 24.899], [0.842, 4.161, 23.156], [6.096, 6.644, 24.909], [6.089, 9.669, 19.58], [4.508, 10.168, 15.422], [4.338, 4.157, 23.146], [7.841, 2.688, 24.538], [9.59, 3.837, 24.97], [7.743, 1.783, 20.726], [9.452, 0.183, 21.286], [0.839, 6.688, 22.96], [8.315, 8.846, 15.456], [7.646, 5.297, 19.24], [3.69, 5.116, 13.914], [8.059, 7.91, 13.312], [2.898, 8.174, 14.089], [1.622, 4.023, 14.897], [7.891, 9.896, 16.92], [4.349, 7.415, 16.364], [7.181, 0.704, 11.536], [4.654, 8.506, 20.217], [7.147, 2.703, 18.743], [5.338, 3.503, 15.538], [3.288, 4.911, 16.812], [9.261, 3.839, 18.155], [3.091, 7.208, 11.593], [0.859, 1.681, 13.915], [0.882, 2.312, 15.847], [3.123, 2.255, 15.779], [9.515, 9.03, 17.607], [5.092, 1.53, 17.013], [1.373, 6.867, 16.138], [9.697, 2.797, 16.004], [1.473, 6.07, 13.919], [3.65, 4.0, 15.323], [2.392, 8.648, 18.041], [4.393, 8.494, 14.942]]}, "notes_on_the_results": {"known_limit": "Where our DFT code holds a lanthanide's 4f shell in the core, it uses pslibrary's PAW files with an added f projector. That projector was set by agreement with VASP, so a repeat in VASP isn't wholly independent. "}, "run_times": ["melt and quench of 2 cells with the learned potential PET-MAD, 64 runs (170 atoms): 4,188 to 8,327 s each on 4 vCPUs (AMD EPYC).", "r²SCAN relaxation in our DFT code, 128 runs (170 atoms): 178 to 1,289 s each on 16 vCPUs (AMD EPYC, Intel Xeon).", "HSE06 single point in our DFT code, 4 runs (170 atoms): 519 to 1,327 s each on 16 vCPUs (AMD EPYC, Intel Xeon)."]}